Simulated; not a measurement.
{"property": "adsorption energy", "adsorbate": "SiMe4", "adsorbate_name": "tetramethylsilane", "adsorbate_formula": "C4H12Si", "surface": "a free monolayer of h-BN", "series": ["Adsorption of trimethylsilyl compounds, Me3SiX, on a free monolayer of h-BN, changing the group X", "Adsorption of the methylchlorosilanes on a free monolayer of h-BN, changing the number of Cl", "Adsorption of the compounds SiX4 on a free monolayer of h-BN, changing the ligands", "Adsorption of SiMe4 on layered materials, changing the material"], "definition": "The energy of the slab with one adsorbate, less those of the relaxed clean slab and the free adsorbate, so that a negative one means binding. It has no zero-point, thermal or spin–orbit term.", "method": "Plane-wave PAW DFT in our DFT code, with a dipole correction and Gaussian smearing of 0.01 eV, extrapolated to none. r²SCAN+rVV10 relaxed the slabs at a cutoff of 570 eV with the Γ point. rev-vdW-DF2, RPBE-D3, HSE06-D3 and ωB97M-V are self-consistent single points on those structures, at 510 eV (570 for ωB97M-V). D3 is the dftd3 library's, with zero damping for RPBE and Becke–Johnson damping for HSE06. VASP 6.6.1 repeated the main single points at 600 eV, from two starts of the spins and with a free moment. The free adsorbate is in a box, at Γ, relaxed from a conformer that the learned potential OrbMol chose. Our DFT code's cutoffs are the middle of a smooth edge, and its single points have its search for lower electronic states. The slab's runs have no spin, and that with the adsorbate was tested for a magnetic state.", "slab": "The sheet has the bulk crystal's lattice, and one atom is held so that it can't drift. Its cell has 25 B and 25 N, and one adsorbate on one side, which is 0.74 per nm².", "search": "The learned potential PET-MAD with D3 and another learned potential proposed poses from 240 starts and 48 further moves. DFT took a few steps in 10 trials, and went on to relax 4. The search was for the whole molecule, and didn't look for its reactions, whose products may lie much lower. Starts were put in contact, so a barrier may lie between the gas and a structure here.", "known_errors": "Against 9 measured energies of hydrocarbons, N₂ and CO on graphite or graphene, r²SCAN+rVV10 passed our check. It missed them by 0.01 eV on average (3% of their mean), and changes between like cases by 0.02 eV (7%). The other methods' errors in the energies were 6% in rev-vdW-DF2 and 6% in RPBE-D3. None of those adsorbates had Si, so this case counts as unchecked. In 76 adsorptions of molecules on silicon and, less often, its oxide and nitride, mostly weak ones, the mean differences from our values corrected to CCSD(T) were 8% (0.05 eV) for r²SCAN+rVV10, 10% for rev-vdW-DF2, 12% for ωB97M-V, 15% for RPBE-D3 and 17% for HSE06-D3. In 70 random cases, two searches that were at least as thorough as this one differed by over 0.05 eV in five (by up to 1.2 eV, or about 50%), and in a sixth only one of them found a minimum with the molecule whole. So a lower structure is missed in a few per cent or more. In 25 cases, 1.3 to 2 times the area moved the energy by 0.02 eV on average (1%), and 0.19 at most. In 27 cases on nine crystalline faces, a slab half as thick again moved it by 0.01 eV on average (1%) and 0.08 at most, but on rutile TiO₂(110) the thickness moved it by up to 0.3 eV (12%).", "adsorption_energy_eV": {"r²SCAN+rVV10": -0.31, "rev-vdW-DF2": -0.31, "RPBE-D3": -0.35, "HSE06-D3": -0.38, "ωB97M-V": -0.37, "r²SCAN+rVV10 in VASP": -0.32}, "agreement": "The 5 functionals agree on the sign. They span 0.07 eV, or 23% of r²SCAN+rVV10's value.", "in_r²SCAN+rVV10": {"geometry": {"about": "A bond here is a distance within 0.4 Å of the sum of two covalent radii, or 0.3 Å with H.", "binding": "No atom of it is within bonding distance of the surface, and it has no ordinary hydrogen bond.", "pair_that_comes_nearest_to_a_bond_ang": {"adsorbate H to surface B": 2.74}, "height_of_its_lowest_C_over_the_outermost_B_and_N_ang": 3.62, "largest_move_in_the_slab_but_for_H_ang": {"N": 0.05}, "shortest_distance_to_its_periodic_images_ang": 7.62}, "parts_of_the_energy_eV": {"straining_the_slab": 0.0, "straining_the_adsorbate": 0.0, "joining_the_two_in_those_shapes": -0.31}, "rVV10's_term_within_the_whole_eV": -0.22, "bader_charges_e": {"net_on_the_adsorbate's_atoms": 0.0}, "dipole_of_the_free_adsorbate_debye": 0.0, "shift_of_the_vacuum_level_on_adsorption_eV": 0.01, "structure": {"about": "In Å, from the slab's nearest atom, with z along the outward normal.", "cell_ang": [[12.503, 0.0, 0.0], [-6.251, 10.828, 0.0], [0.0, 0.0, 21.0]], "adsorbate": ["Si -0.02 -2.80 4.28", "C -0.02 -1.04 3.64", "H -0.91 -0.50 3.97", "H -0.02 -1.02 2.55", "H 0.86 -0.49 3.98", "C -1.55 -3.69 3.65", "H -1.57 -3.72 2.56", "H -1.58 -4.73 4.00", "H -2.47 -3.20 3.99", "C 1.51 -3.69 3.66", "H 1.53 -3.71 2.56", "H 1.54 -4.73 4.01", "H 2.42 -3.20 3.99", "C -0.03 -2.79 6.15", "H -0.91 -2.28 6.54", "H 0.85 -2.28 6.54", "H -0.03 -3.81 6.55"], "nearest_atoms_of_the_slab": ["B 0.00 0.00 0.00", "B -2.50 -4.33 0.00", "B 2.50 -4.33 0.01", "N -1.25 -0.72 0.00", "N -2.50 -2.89 0.00", "N 2.50 -2.89 0.00", "N 1.25 -0.72 0.00", "N 1.25 -5.05 0.01", "N -1.25 -5.05 0.00", "B 1.25 -2.17 0.00", "B -1.25 -2.17 0.00", "B 0.00 -4.33 0.00", "N 0.00 -2.89 0.00", "N 0.00 1.44 0.01", "N -3.75 -5.05 0.02", "N 3.75 -5.05 0.02", "B -2.50 0.00 0.01", "B -3.75 -2.17 0.01", "B 2.50 0.00 0.01", "B 3.75 -2.17 0.02", "B -1.25 -6.50 0.02", "B 1.25 -6.50 0.02"]}}, "orbital_levels_from_the_vacuum_eV": {"about": "A thin slab's edges differ from a thick crystal's, and may be those of either face. An empty level within 1.2 eV of the vacuum is left out.", "r²SCAN+rVV10": {"clean_slab_over_the_whole_zone": {"highest_filled": -6.03}, "free_adsorbate": {"highest_filled": -7.26}, "clean_slab_on_the_mesh": {"highest_filled": -6.44}, "with_the_adsorbate_on_the_mesh": {"highest_filled": -6.45, "shares_of_those_on_the_adsorbate": [0.0]}}, "HSE06": {"clean_slab_over_the_whole_zone": {"highest_filled": -6.57}, "free_adsorbate": {"highest_filled": -7.92}, "clean_slab_on_the_mesh": {"highest_filled": -7.0}, "with_the_adsorbate_on_the_mesh": {"highest_filled": -7.03, "shares_of_those_on_the_adsorbate": [0.0]}}}, "runs_below": "They are those on the slab with its adsorbate, and any that ran out of memory. The references' had like inputs, and are left out with their warnings. The first steps were stopped after six on purpose, which our DFT code can call a failure.", "run_times": ["relaxations with a learned potential, and not DFT (67 atoms): 34 s on one shared H100.", "search for poses with the learned potential PET-MAD-S 1.6.0 and D3 (67 atoms): 896 s on 16 vCPUs (AMD EPYC).", "r²SCAN+rVV10 first steps from several poses in our DFT code, 3 runs (67 atoms): 87 to 151 s each on 8 vCPUs (AMD EPYC).", "r²SCAN+rVV10 relaxation in our DFT code, 2 runs (67 atoms): 24 to 146 s each on 8 vCPUs (AMD EPYC, Intel Xeon).", "r²SCAN+rVV10 single point in our DFT code, 2 runs (67 atoms): 49 to 69 s each on 8 vCPUs (AMD EPYC).", "rev-vdW-DF2 and RPBE single points in our DFT code (67 atoms): 25 s on 8 vCPUs (AMD EPYC).", "HSE06 single point in our DFT code (67 atoms): 118 s on 8 vCPUs (AMD EPYC).", "ωB97M-V single point in our DFT code (67 atoms): 845 s on 8 vCPUs (Intel Xeon)."]}